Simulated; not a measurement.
{"formula": "Tl5NpS4", "space_group": "C2/m", "property": "band gap", "method": {"name": "HSE06, without phonons or spin–orbit coupling", "program": "dft", "known_error": "We have no test on such magnets, and in our tests on four magnetic dioxides of actinides HSE06 missed the measured gap by 0.3 eV on average."}, "notes": ["The least direct gap is taken within one spin.", "Spin–orbit coupling, which is left out, may narrow or close this gap.", "In our tests on 202 insulators with thallium, it took 0.15 eV off the gap in the median, and up to 1.0.", "HSE06's band edges were sought on its k-mesh, at points where the ground state's bands lie at or near their edges, and where its own levels pointed to a narrower gap. So a place that symmetry doesn't fix is usually taken from those bands, and is only rough.", "HSE06 with spin–orbit coupling isn't set up here for magnets.", "Coordinates of k are in the reciprocal axes of the conventional cell.", "The remaining notes are on the crystal's structure and ground state.", "A partly filled 5f shell has several states in r²SCAN, and a calculation can end in one that is up to 0.1 eV per atom above the lowest, with another gap and another ranking of the magnetic orders.", "The ground state's moments on neptunium are the spins alone, without the orbital moments that spin–orbit coupling brings. The real moments on neptunium, and their order, may be quite different, or they may vanish.", "r²SCAN puts the filled 5f levels of neptunium too high and the empty ones too low, which can close a gap, and then makes its magnetic order unreliable.", "r²SCAN+rVV10 can give a metal moments that are too large, or that the real one lacks, and can choose the wrong order."], "caution": "The crystal's structure or ground state is in some doubt; see the notes after the results.", "structure": {"cell": {"a": 18.075, "b": 4.116, "c": 8.323, "beta": 111.79}, "sites": [["Tl", "2a", 0, 0, 0], ["Tl", "4i", 0.303, 0, 0.1908], ["Tl", "4i", 0.3466, 0, 0.7117], ["Np", "2c", 0, 0, 0.5], ["S", "4i", 0.161, 0, 0.538], ["S", "4i", 0.468, 0, 0.2564]], "relaxed_in": "r²SCAN+rVV10", "starting_structure": "a calculated one from the Alexandria database"}, "values": {"band_gap_eV": 0.26, "gap_type": "indirect", "valence_top_at": "zone-boundary point k = (1, 0, −0.5)", "conduction_bottom_at": "near k = (0.51, 0.44, −0.13)", "least_direct_gap_eV": 0.72, "least_direct_gap_at": "near k = (0.51, 0.44, −0.13)", "band_gap_with_spin_orbit_eV": null}, "ground_state": {"method": "r²SCAN+rVV10", "program": "dft", "energy_above_hull_meV_per_atom": 29, "band_gap_eV": 0.0, "band_gap_with_spin_orbit_eV": 0.0, "magnetic_order": "ferromagnetic", "kind_of_order_is_decided_in_this_method": false}, "notes_on_the_results": {"notes": ["Both edges belong to the majority spin.", "The remaining notes are on the crystal's structure and ground state.", "The magnetic order is undecided, since an order that lay near or below parallel spins in rougher runs has no final run on this structure.", "A distortion to a lower symmetry strains the crystal by up to 0.5% and shifts atoms by up to 0.01 Å, which is averaged out in the structure that is given.", "Spin–orbit coupling takes the ground state's density of states at the Fermi level from 0.19 to 0.23 per eV per atom."]}, "run_times": {"this_property": ["HSE06 single point with band energies, 4 runs (10 atoms, 63 k-points, spin-polarised): from 10 min (bands at 10 k-points) to 16 min (bands at 14 k-points) on 32 vCPUs (Intel Xeon), summing to 54 min.", "PBEsol+U single point, 2 runs (10 atoms, 12 k-points, spin-polarised): 10 s to 4.5 min each on 4 vCPUs (Intel Xeon).", "PBEsol+U search for the lowest filling of the orbitals (10 atoms, 12 k-points, spin-polarised, light settings): 4.5 min on 4 vCPUs (Intel Xeon).", "Together these used 29 vCPU-hours."]}}